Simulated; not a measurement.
{"formula": "CaPtO3", "space_group": "Cmcm", "property": "relaxed structure and ground state", "method": {"name": "optB88-vdW", "program": "VASP 6.6.1", "in_general": "The crystal is relaxed with density functional theory in VASP, a plane-wave PAW code, using optB88-vdW, a nonlocal van der Waals functional, with spin. DFT starts from a learned potential's guess (PET-MAD or PET-OMat) where that lies near the starting structure, and from the starting structure too where the guess goes far. A few collinear magnetic orders are tried wherever a moment survives, and the relaxation keeps the starting symmetry unless such an order lowers it. All this is at 0 K, for perfectly ordered crystals, without zero-point energy, spin–orbit coupling or a Hubbard U. VASP gives the energies, forces and stresses, and our own optimiser moves the atoms and the cell, with the stress corrected for the finite cutoff."}, "structure": {"cell": {"a": 3.171, "b": 9.909, "c": 7.399}, "sites": [["Ca", "4c", 0, 0.2499, 0.25], ["Pt", "4a", 0, 0, 0], ["O", "4c", 0, 0.9152, 0.25], ["O", "8f", 0, 0.3706, 0.5472]], "relaxed_in": "optB88-vdW", "starting_structure": "a measured one from the Crystallography Open Database", "before_relaxation": {"space_group": "Cmcm", "cell": {"a": 3.126, "b": 9.92, "c": 7.351}, "sites": [["Ca", "4c", 0, 0.25, 0.25], ["Pt", "4a", 0, 0, 0], ["O", "4c", 0, 0.9253, 0.25], ["O", "8f", 0, 0.377, 0.5451]]}}, "values": {"volume_Å3_per_atom": 11.62, "density_g_per_cm3": 8.09, "formation_energy_eV_per_atom": -1.859, "band_gap_eV": 1.22, "least_direct_gap_eV": 1.32, "magnetic_order": "none"}, "measured": ["Measured at an unlisted temperature: a = 3.126 Å, b = 9.920 Å and c = 7.351 Å (Ohgushi et al., Physics and Chemistry of Minerals, 2008; COD 9010961). That crystal was made under high pressure. The relaxed volume is 2.0% larger. In the measured cell, the relaxed fractional coordinates put every atom within 0.10 Å of its measured place."], "notes_on_the_results": {"notes": ["Relaxed CaPtO₃: space group Cmcm, 10 atoms in the primitive cell, 11.62 Å³ per atom, 8.09 g/cm³", "Neighbours: Ca has 8 O (2 at 2.28, 4 at 2.49 and 2 at 2.50 Å) [1 more O at 3.32 Å]. Pt has 6 O (2 at 2.03 and 4 at 2.07 Å) [PtO₆ octahedron, angles 80 to 100°]. O1 has 2 Pt at 2.03 Å (131° apart) and 2 Ca at 2.28 Å. O2 has 2 Pt at 2.07 Å (100° apart) and 3 Ca (2 at 2.49 and 1 at 2.50 Å). The shortest Ca–Pt distance is 3.09 Å, Ca–Ca 3.17 Å and Pt–Pt 3.17 Å.", "Formation energy: −1.859 eV per atom, from fcc Ca (space group Fm-3m), fcc Pt (space group Fm-3m) and O₂ molecules.", "Magnetism: no moments survive from a start with parallel spins.", "Band gap (optB88-vdW): 1.22 eV, indirect, from a point near k = (0.44, 1, 0) to a point near k = (0.34, 1, 0.31). The least direct gap is 1.32 eV, at a point near k = (0.37, 1, 0). Here k is in the reciprocal axes of the conventional cell."]}, "run_times": {"this_calculation": ["VASP, optB88-vdW single point, 2 runs (10 atoms): 45 s (48 k-points, spin-polarised, light settings) and 81 s (160 k-points) on 16 vCPUs (AMD EPYC).", "The learned potential PET-OMat, finite-difference Hessian to precondition DFT's relaxation (10 atoms): 7 s on 4 vCPUs (Intel Xeon).", "VASP, optB88-vdW relaxation (10 atoms, 48 k-points, 3 steps): 79 s on 16 vCPUs (Intel Xeon).", "VASP, optB88-vdW single point with band energies (10 atoms, 96 k-points, bands at 125 k-points): 2.0 min on 16 vCPUs (AMD EPYC).", "Together these used 87 vCPU-minutes."]}}